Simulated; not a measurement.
{"formula": "SrCa2S3", "space_group": "Immm", "property": "spin–orbit splittings at the band edges", "method": {"name": "r²SCAN with spin–orbit coupling", "program": "dft", "known_error": "In our tests on 11 semiconductors with no atom heavier than tellurium, r²SCAN's split-off energies were typically 5% under the measured ones (in Carrier and Wei, arXiv:cond-mat/0403409), while its gaps are usually too narrow, and its spin splittings have had only one test against measurement (Sakano et al., arXiv:1205.3005)."}, "notes": ["The bands, and so the gap, were made self-consistent with spin–orbit coupling, with no atom moved.", "The crystal has an inversion, which with time reversal keeps every level twofold, so no band's spins are split.", "Coordinates of k are in the reciprocal axes of the conventional cell.", "The remaining notes are on the crystal's structure and ground state.", "The gap in r²SCAN is typically 20 to 30% too narrow, by our tests."], "caution": "The crystal's structure or ground state is in some doubt; see the notes after the results.", "structure": {"cell": {"a": 4.104, "b": 5.835, "c": 12.338}, "sites": [["Sr", "2a", 0, 0, 0], ["Ca", "4i", 0, 0, 0.3333], ["S", "2d", 0.5, 0, 0.5], ["S", "4j", 0.5, 0, 0.1744]], "relaxed_in": "r²SCAN", "starting_structure": "a calculated one from the Alexandria database"}, "values": {"r²SCAN_gap_without_the_coupling_eV": 2.84, "r²SCAN_gap_with_the_coupling_eV": 2.81, "valence_top_at": "Γ", "conduction_bottom_at": "zone-boundary point k = (0.5, 0, 0.5)", "valence_split_off_energy_eV": 0.096, "valence_spin_splitting_meV": 0, "valence_spin_splitting_coefficient_α_eV_Å": 0, "conduction_spin_splitting_meV": 0, "conduction_spin_splitting_coefficient_α_eV_Å": 0}, "ground_state": {"method": "r²SCAN", "program": "dft", "energy_above_hull_meV_per_atom": 18, "magnetic_order": "none"}, "notes_on_the_results": {"notes": ["Without the coupling, the valence edge at Γ has three levels within 14 meV. With it, the second pair of levels there lies 9.4 meV lower than the first, and the third 101 meV lower. That fits one threefold level which the crystal field has split, with a split-off energy of 96 meV, though the levels' orbitals weren't examined.", "Without the coupling, the conduction edge isn't a threefold level that lies clear of the other bands, so it gets no split-off energy.", "The remaining notes are on the crystal's structure and ground state.", "Another structure of this formula, one from OQMD in space group P-3m1, lies 6 meV per atom below the crystal."]}, "run_times": {"this_property": ["r²SCAN+SOC single point with band energies (6 atoms, 64 k-points, with a search for the band edges over many further k-points): 7 s on 16 vCPUs (AMD EPYC)."]}}